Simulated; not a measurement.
{"series": "Responses to fields and strains: HfO2 with n Sc on cation sites and n F on anion sites, in a cell of 32 formula units, stress-free", "what_changes": "the number n", "about": "These values are gathered from the members' own records, and the series may have further members that aren't given here. A pair of members is compared in the methods that have both. The methods disagree on it if two put it in opposite orders, each by more than any stated margin, and it's otherwise too close to tell if one is within that margin. Signs are counted likewise. A percentage is null where the mean size is within the margin. Agreement between methods doesn't show that they're right.", "quantities": [{"quantity": "the polar phase's mean static permittivity", "methods_and_checks": ["DFT, for one domain at 0 K, from structures that the learned potential PET-MAD proposed. Each functional has its own relaxations. Against measurements, the static permittivity of stress-free cells in r²SCAN+rVV10 had errors of −31 to +145% (8 values) in HfO2 and its alloys and −11 to +27% (6 values) in ZrO2 and its alloys."], "members": [{"member": "n = 0 (Hf32O64)", "r²SCAN+rVV10": 20.9, "r²SCAN": 21.6, "PBEsol": 22.3, "LDA": 21.1, "HSE06": 20.8}, {"member": "n = 1 (Hf31ScO63F)", "r²SCAN+rVV10": 20.7, "r²SCAN": 21.4, "PBEsol": 22.0, "LDA": 20.8, "HSE06": 20.5}, {"member": "n = 2 (Hf30Sc2O62F2)", "r²SCAN+rVV10": 20.5, "r²SCAN": 21.1, "PBEsol": 21.8, "LDA": 20.6, "HSE06": 20.3}, {"member": "n = 4 (Hf28Sc4O60F4)", "r²SCAN+rVV10": 19.9, "r²SCAN": 20.5, "PBEsol": 21.2, "LDA": 20.0, "HSE06": 19.8}], "agreement": {"margin": 0.2, "all methods": {"on_each_member's_sign": {"agree": 4, "disagree": 0}, "on_each_pair's_order": {"agree": 4, "disagree": 0, "too_close_to_tell": 2}}, "r²SCAN against r²SCAN+rVV10": {"on_each_member's_sign": {"agree": 4, "disagree": 0}, "on_each_pair's_order": {"agree": 4, "disagree": 0, "too_close_to_tell": 2}, "mean_difference": 0.65, "mean_absolute_difference_as_percent_of_the_mean_size": 3.2, "mean_absolute_difference_in_changes_between_members_as_percent_of_their_mean_size": 12.5}, "PBEsol against r²SCAN+rVV10": {"on_each_member's_sign": {"agree": 4, "disagree": 0}, "on_each_pair's_order": {"agree": 4, "disagree": 0, "too_close_to_tell": 2}, "mean_difference": 1.33, "mean_absolute_difference_as_percent_of_the_mean_size": 6.5, "mean_absolute_difference_in_changes_between_members_as_percent_of_their_mean_size": 9.4}, "LDA against r²SCAN+rVV10": {"on_each_member's_sign": {"agree": 4, "disagree": 0}, "on_each_pair's_order": {"agree": 4, "disagree": 0, "too_close_to_tell": 2}, "mean_difference": 0.125, "mean_absolute_difference_as_percent_of_the_mean_size": 0.6, "mean_absolute_difference_in_changes_between_members_as_percent_of_their_mean_size": 9.4}, "HSE06 against r²SCAN+rVV10": {"on_each_member's_sign": {"agree": 4, "disagree": 0}, "on_each_pair's_order": {"agree": 4, "disagree": 0, "too_close_to_tell": 2}, "mean_difference": -0.15, "mean_absolute_difference_as_percent_of_the_mean_size": 0.7, "mean_absolute_difference_in_changes_between_members_as_percent_of_their_mean_size": 12.5}}}, {"quantity": "the polar phase's e33, in C/m²", "methods_and_checks": ["DFT, for one domain at 0 K, from structures that the learned potential PET-MAD proposed. Each functional has its own relaxations. Signs are for an axis along the polarisation, as counted from the fluorite structure. This quantity wasn't checked against measurements in HfO2 or ZrO2."], "members": [{"member": "n = 0 (Hf32O64)", "r²SCAN+rVV10": -1.4, "r²SCAN": -1.27, "PBEsol": -1.34, "LDA": -1.47, "HSE06": -1.3}, {"member": "n = 1 (Hf31ScO63F)", "r²SCAN+rVV10": -1.34, "r²SCAN": -1.22, "PBEsol": -1.28, "LDA": -1.41, "HSE06": -1.25}, {"member": "n = 2 (Hf30Sc2O62F2)", "r²SCAN+rVV10": -1.3, "r²SCAN": -1.19, "PBEsol": -1.25, "LDA": -1.37, "HSE06": -1.22}, {"member": "n = 4 (Hf28Sc4O60F4)", "r²SCAN+rVV10": -1.18, "r²SCAN": -1.08, "PBEsol": -1.13, "LDA": -1.24, "HSE06": -1.11}], "agreement": {"margin": 0.015, "all methods": {"on_each_member's_sign": {"agree": 4, "disagree": 0}, "on_each_pair's_order": {"agree": 6, "disagree": 0}}, "r²SCAN against r²SCAN+rVV10": {"on_each_member's_sign": {"agree": 4, "disagree": 0}, "on_each_pair's_order": {"agree": 6, "disagree": 0}, "mean_difference": 0.115, "mean_absolute_difference_as_percent_of_the_mean_size": 8.8, "mean_absolute_difference_in_changes_between_members_as_percent_of_their_mean_size": 14.3}, "PBEsol against r²SCAN+rVV10": {"on_each_member's_sign": {"agree": 4, "disagree": 0}, "on_each_pair's_order": {"agree": 6, "disagree": 0}, "mean_difference": 0.055, "mean_absolute_difference_as_percent_of_the_mean_size": 4.2, "mean_absolute_difference_in_changes_between_members_as_percent_of_their_mean_size": 5.7}, "LDA against r²SCAN+rVV10": {"on_each_member's_sign": {"agree": 4, "disagree": 0}, "on_each_pair's_order": {"agree": 6, "disagree": 0}, "mean_difference": -0.0675, "mean_absolute_difference_as_percent_of_the_mean_size": 5.2, "mean_absolute_difference_in_changes_between_members_as_percent_of_their_mean_size": 4.3}, "HSE06 against r²SCAN+rVV10": {"on_each_member's_sign": {"agree": 4, "disagree": 0}, "on_each_pair's_order": {"agree": 6, "disagree": 0}, "mean_difference": 0.085, "mean_absolute_difference_as_percent_of_the_mean_size": 6.5, "mean_absolute_difference_in_changes_between_members_as_percent_of_their_mean_size": 14.3}}}, {"quantity": "the polar phase's d33 with its plane clamped, in pm/V", "methods_and_checks": ["DFT, for one domain at 0 K, from structures that the learned potential PET-MAD proposed. Each functional has its own relaxations. Signs are for an axis along the polarisation, as counted from the fluorite structure. This quantity wasn't checked against measurements in HfO2 or ZrO2."], "members": [{"member": "n = 0 (Hf32O64)", "r²SCAN+rVV10": -3.42, "r²SCAN": -3.1, "PBEsol": -3.42, "LDA": -3.64, "HSE06": -3.11}, {"member": "n = 1 (Hf31ScO63F)", "r²SCAN+rVV10": -3.31, "r²SCAN": -3.0, "PBEsol": -3.31, "LDA": -3.51, "HSE06": -3.02}, {"member": "n = 2 (Hf30Sc2O62F2)", "r²SCAN+rVV10": -3.23, "r²SCAN": -2.94, "PBEsol": -3.23, "LDA": -3.42, "HSE06": -2.98}, {"member": "n = 4 (Hf28Sc4O60F4)", "r²SCAN+rVV10": -2.98, "r²SCAN": -2.72, "PBEsol": -2.98, "LDA": -3.15, "HSE06": -2.78}], "agreement": {"margin": 0.05, "all methods": {"on_each_member's_sign": {"agree": 4, "disagree": 0}, "on_each_pair's_order": {"agree": 5, "disagree": 0, "too_close_to_tell": 1}}, "r²SCAN against r²SCAN+rVV10": {"on_each_member's_sign": {"agree": 4, "disagree": 0}, "on_each_pair's_order": {"agree": 6, "disagree": 0}, "mean_difference": 0.295, "mean_absolute_difference_as_percent_of_the_mean_size": 9.1, "mean_absolute_difference_in_changes_between_members_as_percent_of_their_mean_size": 14.3}, "PBEsol against r²SCAN+rVV10": {"on_each_member's_sign": {"agree": 4, "disagree": 0}, "on_each_pair's_order": {"agree": 6, "disagree": 0}, "mean_difference": 0.0, "mean_absolute_difference_as_percent_of_the_mean_size": 0.0, "mean_absolute_difference_in_changes_between_members_as_percent_of_their_mean_size": 0.0}, "LDA against r²SCAN+rVV10": {"on_each_member's_sign": {"agree": 4, "disagree": 0}, "on_each_pair's_order": {"agree": 6, "disagree": 0}, "mean_difference": -0.195, "mean_absolute_difference_as_percent_of_the_mean_size": 6.0, "mean_absolute_difference_in_changes_between_members_as_percent_of_their_mean_size": 11.4}, "HSE06 against r²SCAN+rVV10": {"on_each_member's_sign": {"agree": 4, "disagree": 0}, "on_each_pair's_order": {"agree": 5, "disagree": 0, "too_close_to_tell": 1}, "mean_difference": 0.263, "mean_absolute_difference_as_percent_of_the_mean_size": 8.1, "mean_absolute_difference_in_changes_between_members_as_percent_of_their_mean_size": 26.4}}}, {"quantity": "the tetragonal phase's mean static permittivity", "methods_and_checks": ["DFT, for one domain at 0 K, from structures that the learned potential PET-MAD proposed. Each functional has its own relaxations. Against measurements, the static permittivity of stress-free cells in r²SCAN+rVV10 had errors of −31 to +145% (8 values) in HfO2 and its alloys and −11 to +27% (6 values) in ZrO2 and its alloys."], "members": [{"member": "n = 0 (Hf32O64)", "r²SCAN+rVV10": 79.6, "r²SCAN": 122.1, "PBEsol": 85.4, "LDA": 56.2, "HSE06": 81.3}, {"member": "n = 1 (Hf31ScO63F)", "note": "In r²SCAN and HSE06 the tetragonal cell has distorted with the cell's own period, and only 52% of the Hf and Zr that could have eight bonds keep them. That can halve its permittivity. The other methods are in a less distorted form. The tetragonal phase's ions don't respond linearly to fields of ±1 MV/cm in r²SCAN+rVV10, so its linear values may hold only for much smaller ones.", "r²SCAN+rVV10": 99.8, "r²SCAN": 29.2, "PBEsol": 108.1, "LDA": 60.2, "HSE06": 27.2}, {"member": "n = 2 (Hf30Sc2O62F2)", "r²SCAN+rVV10": 68.0, "r²SCAN": 89.1, "PBEsol": 72.0, "LDA": 63.1, "HSE06": 68.6}, {"member": "n = 4 (Hf28Sc4O60F4)", "note": "In every method the tetragonal cell has distorted with the cell's own period, and only 50 to 54% of the Hf and Zr that could have eight bonds keep them. That can halve its permittivity.", "r²SCAN+rVV10": 25.7, "r²SCAN": 26.0, "PBEsol": 26.9, "LDA": 26.0, "HSE06": 24.8}], "agreement": {"margin": 0.6, "all methods": {"on_each_member's_sign": {"agree": 4, "disagree": 0}, "on_each_pair's_order": {"agree": 3, "disagree": 3}}, "r²SCAN against r²SCAN+rVV10": {"on_each_member's_sign": {"agree": 4, "disagree": 0}, "on_each_pair's_order": {"agree": 4, "disagree": 2}, "mean_difference": -1.67, "mean_absolute_difference_as_percent_of_the_mean_size": 49.2, "mean_absolute_difference_in_changes_between_members_as_percent_of_their_mean_size": 154.0}, "PBEsol against r²SCAN+rVV10": {"on_each_member's_sign": {"agree": 4, "disagree": 0}, "on_each_pair's_order": {"agree": 6, "disagree": 0}, "mean_difference": 4.83, "mean_absolute_difference_as_percent_of_the_mean_size": 7.1, "mean_absolute_difference_in_changes_between_members_as_percent_of_their_mean_size": 9.9}, "LDA against r²SCAN+rVV10": {"on_each_member's_sign": {"agree": 4, "disagree": 0}, "on_each_pair's_order": {"agree": 4, "disagree": 2}, "mean_difference": -16.9, "mean_absolute_difference_as_percent_of_the_mean_size": 25.0, "mean_absolute_difference_in_changes_between_members_as_percent_of_their_mean_size": 59.1}, "HSE06 against r²SCAN+rVV10": {"on_each_member's_sign": {"agree": 4, "disagree": 0}, "on_each_pair's_order": {"agree": 4, "disagree": 2}, "mean_difference": -17.8, "mean_absolute_difference_as_percent_of_the_mean_size": 27.8, "mean_absolute_difference_in_changes_between_members_as_percent_of_their_mean_size": 95.9}}}, {"quantity": "the monoclinic phase's mean static permittivity", "methods_and_checks": ["DFT, for one domain at 0 K, from structures that the learned potential PET-MAD proposed. Each functional has its own relaxations. Against measurements, the static permittivity of stress-free cells in r²SCAN+rVV10 had errors of −31 to +145% (8 values) in HfO2 and its alloys and −11 to +27% (6 values) in ZrO2 and its alloys."], "members": [{"member": "n = 0 (Hf32O64)", "r²SCAN+rVV10": 17.3, "r²SCAN": 17.6, "PBEsol": 18.2, "LDA": 17.5, "HSE06": 17.0}, {"member": "n = 1 (Hf31ScO63F)", "r²SCAN+rVV10": 17.1, "r²SCAN": 17.5, "PBEsol": 18.0, "LDA": 17.3, "HSE06": 16.8}, {"member": "n = 2 (Hf30Sc2O62F2)", "r²SCAN+rVV10": 16.9, "r²SCAN": 17.3, "PBEsol": 17.9, "LDA": 17.1, "HSE06": 16.6}, {"member": "n = 4 (Hf28Sc4O60F4)", "r²SCAN+rVV10": 16.5, "r²SCAN": 16.9, "PBEsol": 17.5, "LDA": 16.6, "HSE06": 16.3}], "agreement": {"margin": 0.2, "all methods": {"on_each_member's_sign": {"agree": 4, "disagree": 0}, "on_each_pair's_order": {"agree": 4, "disagree": 0, "too_close_to_tell": 2}}, "r²SCAN against r²SCAN+rVV10": {"on_each_member's_sign": {"agree": 4, "disagree": 0}, "on_each_pair's_order": {"agree": 4, "disagree": 0, "too_close_to_tell": 2}, "mean_difference": 0.375, "mean_absolute_difference_as_percent_of_the_mean_size": 2.2, "mean_absolute_difference_in_changes_between_members_as_percent_of_their_mean_size": 11.5}, "PBEsol against r²SCAN+rVV10": {"on_each_member's_sign": {"agree": 4, "disagree": 0}, "on_each_pair's_order": {"agree": 4, "disagree": 0, "too_close_to_tell": 2}, "mean_difference": 0.95, "mean_absolute_difference_as_percent_of_the_mean_size": 5.6, "mean_absolute_difference_in_changes_between_members_as_percent_of_their_mean_size": 15.4}, "LDA against r²SCAN+rVV10": {"on_each_member's_sign": {"agree": 4, "disagree": 0}, "on_each_pair's_order": {"agree": 4, "disagree": 0, "too_close_to_tell": 2}, "mean_difference": 0.175, "mean_absolute_difference_as_percent_of_the_mean_size": 1.0, "mean_absolute_difference_in_changes_between_members_as_percent_of_their_mean_size": 11.5}, "HSE06 against r²SCAN+rVV10": {"on_each_member's_sign": {"agree": 4, "disagree": 0}, "on_each_pair's_order": {"agree": 4, "disagree": 0, "too_close_to_tell": 2}, "mean_difference": -0.275, "mean_absolute_difference_as_percent_of_the_mean_size": 1.6, "mean_absolute_difference_in_changes_between_members_as_percent_of_their_mean_size": 11.5}}}]}